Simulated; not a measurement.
{"title": "On LiF(100), AlCl(CH₃)₂ hands one Cl to one Li atom, and leaves with one of the surface's halogen atoms", "sort": "barrier of a ligand exchange", "process": "A model of a step in thermal atomic layer etching. Materials and reagents are varied systematically, so this pair needn't be a known or workable etch.", "equation": "F* + AlCl(CH₃)₂ → Cl* + AlF(CH₃)₂", "notation": "A star marks what is bound to the surface. Each gas is the one written molecule, though some would condense or form dimers, as those of Al and Ga do strongly.", "surface": "LiF(100). The reacting atom is one of the top Li atoms, chosen for its low coordination. It starts with 5 F as neighbours, of which no F is terminal. Only paths that hand the ligand to that atom were searched.", "series": [{"series": "On fluorides and fluorinated surfaces, AlCl(CH₃)₂ hands one Cl to a metal atom, and leaves with one of the surface's halogen atoms", "what_changes": "the surface", "here": "LiF(100)"}, {"series": "On LiF(100), a reagent hands one Cl to one Li atom, and leaves with one of the surface's halogen atoms", "what_changes": "the reagent", "here": "AlCl(CH₃)₂"}, {"series": "On LiF(100), a compound of Al hands one Cl to one Li atom, and leaves with one of the surface's halogen atoms", "what_changes": "the ligands that stay", "here": "AlCl(CH₃)₂"}, {"series": "On LiF(100), Al(CH₃)₂L hands one L to one Li atom, and leaves with one of the surface's halogen atoms", "what_changes": "the ligand L", "here": "Cl"}], "method": {"slab": "The slab was cut from the crystal, at r²SCAN+rVV10's lattice, as a stoichiometric and nonpolar one whose ending the learned potential PET-MAD chose. Both its sides were relaxed in r²SCAN+rVV10 before its lowest atoms were held. For this record DFT relaxed all but the 60 held atoms of the slab's 150 (Li₇₅F₇₅), in a periodic cell of 11.58 by 11.58 Å at 118° (1.18 nm²) that is 25 Å high.", "dft": "Plane-wave PAW DFT, with a cutoff of 570 eV (around which the plane waves fade out), the Γ point alone, Gaussian smearing of 0.02 eV and a dipole correction. Each gas is one molecule in a box, at the same cutoff. Structures were converged on r²SCAN+rVV10's own forces, to 0.03 eV/Å unless a doubt says otherwise, by our optimiser, in which a learned potential only chooses the next point. Each energy is then a single point with a search for lower electronic states, magnetic ones included. The values in HSE06-D3(BJ), rev-vdW-DF2, RPBE and ωB97M-V are such single points on r²SCAN+rVV10's structures, and not those methods' own minima or saddles. RPBE has no dispersion term, so can put a state that dispersion binds, as it does a large adsorbed molecule, far too high.", "search": "Paths were searched with the potential PET-MAD (PET-MAD-S 1.6, learned from r²SCAN without spin), with D3(BJ) added. From 16 choices of reacting atoms it relaxed 258 poses with the bonds half made, tried to climb from 44 of them to saddles, and drove the bonds from 20 other starts, and found 32 paths, repeats included. The choices were of these sorts: Al goes to a bridging F of the same Li atom; Al goes to a bridging F that isn't bonded to that Li atom. 2 of the lowest paths were then tried in DFT. The record gives one that runs downhill from the gas if there is one, and otherwise the lowest, preferring those without side reactions. A lower path, or another reaction altogether, may exist. Any barrier between the gas and the path's start wasn't searched for in DFT. Where a path's products lie above its saddle, it was ranked mostly by their energy in the potential. The potential also searched for deeper bound states, from about 30 starts in which the ligand had already passed. In r²SCAN+rVV10, none had a rise to the products over 0.1 eV above the path's largest.", "zero_point_terms": "They are harmonic, from the vibrations of 20 atoms at and around the reacting bonds, with all the others held.", "warnings": "The optimiser's points go through the program's interface for dynamics, which can warn of a trajectory's energy whenever the search jumps to an unrelated structure. A real change of electronic state at a given structure shows against its single point, and is then listed as a doubt."}, "known_errors": ["This sort missed our check against the temperatures at which chlorosilanes begin to exchange Cl for F on fluoride powders, which tests only an order. Over 14 cases, the path's highest point over the free reagent in r²SCAN+rVV10 put 16 of 22 like pairs (73%) in the measured order, where the mark was 75% and chance gives 50%. No other reagent or sort of surface was tested. Si(CH₃)₄, which doesn't react, lay above SiCl₄ on 5 of the 5 fluorides that have both values, where the mark was 5 of 6. No single step's measured barrier was found.", "A search with twice the effort and another seed led DFT to a highest saddle or a product over 0.1 eV lower in 8 of 28 repeated cases (by up to 1.19 eV), and to another sort of outcome in 3. On bare oxides alone, it found a lower one in 4 of 7. A finer k-mesh changed 14 cases' energies by 0.003 eV on average (0.4% of their mean size), and by at most 0.01.", "Molecules and crystals passed our check of the changes between like cases, against measured or tabulated enthalpies, which include the vibrations that these energies lack. r²SCAN+rVV10's mean errors, with their shares of the enthalpies' mean size, were 0.17 eV (5%) for 19 sublimations of halides, 0.10 eV (9%) for 13 gaseous dimers and adducts, 0.31 eV (33%) for 9 gas reactions that each exchange two to four F for Cl (half of it from InF₃ alone) and 0.33 eV (35%) for 4 reactions that form gaseous acetylacetonates. In the first two groups its values mostly lie above the enthalpies. On r²SCAN+rVV10's structures the four shares were 4, 8, 50 and 52% in HSE06-D3(BJ); 11, 10, 39 and 46% in rev-vdW-DF2; 43, 42, 41 and 53% in RPBE; 4, 5, 35 and 24% in ωB97M-V.", "Energies are electronic ones, extrapolated to no smearing, with no zero-point, thermal or entropy terms and no spin–orbit coupling. They hold for this slab and coverage, and the slab's size wasn't varied for this case."], "reacting_bonds": {"site_and_mechanism": "Al goes to a bridging F of the same Li atom", "bonds_to_form": ["Cl152–Li52", "Al151–F129"], "bonds_to_break": ["Al151–Cl152"], "bonds_free_to_break_or_stay": ["F129–Li52"]}, "outcome": "No saddle was found on this path. The atoms were dragged into the product's bonding, and fell out of it when they were let go. So as far as it was followed, the step needs only the rise to the products apart. The rest of the way to the gas wasn't calculated.", "values": [{"quantity": "rise with no saddle", "definition": "The energy of the products apart less that of the path's start. r²SCAN+rVV10 found no saddle on the way. The other methods didn't test for one.", "eV": {"r²SCAN+rVV10": 1.52, "HSE06-D3(BJ)": 1.6, "rev-vdW-DF2": 1.31, "RPBE": 0.7, "ωB97M-V": 1.42}, "agreement": "The slab's 4 methods with dispersion span 0.29 eV, or 19% of r²SCAN+rVV10's value.", "zero_point_term_to_add_eV": {"r²SCAN+rVV10": -0.05}}, {"quantity": "adsorption energy", "definition": "The energy of the path's start less that of the reactants apart. It's negative where the gas binds. That state is a chemically bound adduct, with Al151–F129 formed. Only places near the reacting sites were searched.", "eV": {"r²SCAN+rVV10": -1.44, "HSE06-D3(BJ)": -1.65, "rev-vdW-DF2": -1.19, "RPBE": -0.46, "ωB97M-V": -1.38}, "agreement": "The slab's 4 methods with dispersion agree on the sign, and span 0.46 eV, or 32% of r²SCAN+rVV10's value. RPBE, without dispersion, has the same sign as r²SCAN+rVV10.", "zero_point_term_to_add_eV": {"r²SCAN+rVV10": 0.05}}, {"quantity": "reaction energy", "definition": "The energy of the products apart less that of the reactants apart. It's negative where the step releases energy. The surface after was relaxed from this path's end, and may not be in its lowest form.", "eV": {"r²SCAN+rVV10": 0.08, "HSE06-D3(BJ)": -0.05, "rev-vdW-DF2": 0.12, "RPBE": 0.24, "ωB97M-V": 0.04}, "agreement": "The slab's 4 methods with dispersion disagree on the sign, and span 0.17 eV. RPBE, without dispersion, has the same sign as r²SCAN+rVV10.", "zero_point_term_to_add_eV": {"r²SCAN+rVV10": 0.0}}], "notes": ["DFT also converged a saddle of a proposed path, at -0.14 eV from the reactants apart, which isn't on the path that is given."], "states": {"about": "All of these are r²SCAN+rVV10's, unless a key names another method. An atom's number is its place in the cell, and a bonded neighbour is any atom within about 1.3 times the sum of the covalent radii, which at a saddle can be a mere contact. Energies count from the surface before the step, with any arriving gas far away. A slab's gap and edges are those of the whole thin slab at its k-points, surface states and underside included, so they aren't the material's own. Where a molecule has no bound empty level, its LUMO is a state of its box. The dipole is the whole cell's, and is positive where its positive end is on top.", "in_order": [{"state": "the surface before the step", "is": "a minimum", "lengths_Å": {"F129–Li52": 1.99}, "bonded_neighbours_Å": {"Li52": "F110 1.95, F129 1.99, F124 1.99, F122 1.99, F123 1.99", "F129": "Li52 1.99, Li62 1.99, Li61 1.99, Li58 1.99, Li60 2.00"}, "bader_charges_e": {"Li52": 0.92, "F129": -0.91}, "gap_eV": {"r²SCAN+rVV10": 7.77, "HSE06-D3(BJ)": 8.75}, "band_edges_from_the_vacuum_eV": {"r²SCAN+rVV10": {"highest_filled": -8.18, "lowest_empty": -0.41}, "HSE06-D3(BJ)": {"highest_filled": -9.27, "lowest_empty": -0.53}}, "dipole_e_Å": -0.02}, {"state": "the arriving gas", "is": "a molecule of AlC₂H₆Cl", "lengths_Å": {"Al151–Cl152": 2.11}, "bonded_neighbours_Å": {"Al151": "C157 1.94, C153 1.94, Cl152 2.11", "Cl152": "Al151 2.11"}, "bader_charges_e": {"Al151": 2.36, "Cl152": -0.85}, "homo_lumo_gap_eV": {"r²SCAN+rVV10": 5.82, "HSE06-D3(BJ)": 6.49}}, {"state": "the path's start", "is": "a minimum", "energy_eV": -1.44, "lengths_Å": {"Cl152–Li52": 2.52, "Al151–F129": 1.83, "Al151–Cl152": 2.18, "F129–Li52": 2.21}, "bonded_neighbours_Å": {"Li52": "F124 1.88, F122 2.01, F123 2.02, F110 2.08, F129 2.21, Cl152 2.52", "F129": "Al151 1.83, Li62 2.15, Li61 2.16, Li58 2.18, Li52 2.21", "Al151": "F129 1.83, C157 1.96, C153 1.96, Cl152 2.18", "Cl152": "Al151 2.18, Li52 2.52"}, "bader_charges_e": {"Li52": 0.91, "F129": -0.94, "Al151": 2.44, "Cl152": -0.86, "sum over the atoms from the gas": 0.01}, "gap_eV": {"r²SCAN+rVV10": 5.32, "HSE06-D3(BJ)": 5.81}, "dipole_e_Å": -0.57, "other_bonds_since_the_reactants": "Li60–F129 parted"}, {"state": "the path's end", "is": "no minimum, but the point to which the atoms were dragged", "energy_eV": 0.02, "lengths_Å": {"Cl152–Li52": 2.38, "Al151–F129": 1.66, "Al151–Cl152": 5.25, "F129–Li52": 7.21}, "other_bonds_since_the_reactants": "Li58–Cl152, Li61–Cl152 and Li62–Cl152 formed, and Li58–F129, Li60–F129, Li61–F129 and Li62–F129 parted"}, {"state": "the surface after the step", "is": "a minimum", "lengths_Å": {"Cl152–Li52": 2.36}, "bonded_neighbours_Å": {"Li52": "F124 1.87, F110 2.00, F122 2.04, F123 2.05, Cl152 2.36", "Cl152": "Li52 2.36, Li61 2.37, Li58 2.37, Li62 2.37"}, "bader_charges_e": {"Li52": 0.91, "Cl152": -0.88}, "gap_eV": {"r²SCAN+rVV10": 6.59, "HSE06-D3(BJ)": 7.14}, "band_edges_from_the_vacuum_eV": {"r²SCAN+rVV10": {"highest_filled": -7.44, "lowest_empty": -0.85}, "HSE06-D3(BJ)": {"highest_filled": -8.1, "lowest_empty": -0.97}}, "dipole_e_Å": -0.3, "other_bonds_since_the_reactants": "Li58–Cl152, Li61–Cl152 and Li62–Cl152 formed"}, {"state": "the leaving gas", "is": "a molecule of AlC₂H₆F", "lengths_Å": {"Al151–F129": 1.66}, "bonded_neighbours_Å": {"F129": "Al151 1.66", "Al151": "F129 1.66, C153 1.94, C157 1.94"}, "bader_charges_e": {"F129": -0.89, "Al151": 2.41}, "homo_lumo_gap_eV": {"r²SCAN+rVV10": 6.15, "HSE06-D3(BJ)": 6.7}}]}, "structures": {"about": "Positions in Å of the reacting groups and the atoms that hold them, with the vacuum along +z. The minima and saddles are r²SCAN+rVV10's. The slab is periodic in its plane, so two bonded atoms may be printed a cell apart.", "the path's start": "Li52 5.94 5.71 14.09; Li58 5.17 8.62 13.97; Li61 2.29 7.90 13.94; Li62 3.00 5.01 14.00; F110 5.77 5.81 12.02; F122 6.80 7.52 13.95; F123 4.76 4.09 13.97; F124 7.55 4.74 13.93; F129 4.07 6.81 14.48; Al151 4.09 6.67 16.31; Cl152 6.05 5.76 16.61; C153 2.67 5.40 16.75; H154 1.66 5.78 16.57; H155 2.75 4.42 16.27; H156 2.74 5.19 17.83; C157 4.04 8.53 16.92; H158 3.10 9.04 16.68; H159 4.14 8.56 18.01; H160 4.85 9.15 16.53", "the surface after the step": "Li52 5.91 5.72 14.02; Li58 5.18 8.64 14.02; Li61 2.27 7.90 14.02; Li62 2.99 4.99 14.02; F110 5.77 5.81 12.03; F122 6.88 7.52 13.96; F123 4.78 4.02 13.96; F124 7.52 4.75 13.99; Cl152 4.09 6.81 15.06"}, "run_times": ["search for a molecule's low forms with the learned potential OrbMol-v2, 2 runs (10 atoms): 18 to 21 s each on 8 vCPUs (AMD EPYC).", "search for the step's paths with the learned potential PET-MAD and D3(BJ) (160 atoms): 10,838 s on 16 vCPUs (AMD EPYC).", "r²SCAN+rVV10 relaxation, with the learned potential PET-MAD choosing the steps, 8 runs (150 to 160 atoms): 24 to 195 s each on 16 vCPUs (AMD EPYC, Intel Xeon).", "r²SCAN+rVV10 single point, with a search for lower electronic states, 10 runs (150 to 160 atoms): 33 to 129 s each on 16 vCPUs (AMD EPYC, AMD EPYC 9755, Intel Xeon, Intel Xeon 6975P-C).", "r²SCAN+rVV10 relaxation of a molecule in the DFT code, with the learned potential PET-MAD choosing the steps, 3 runs (10 atoms): 19 to 42 s each on 8 vCPUs (AMD EPYC, Intel Xeon).", "r²SCAN+rVV10 single point of a molecule in the DFT code, with a search for lower electronic states, 5 runs (10 atoms): 26 to 54 s each on 8 vCPUs (AMD EPYC, AMD EPYC 9755).", "r²SCAN+rVV10 search for saddles and their ends in the DFT code, with the learned potential PET-MAD choosing the steps (160 atoms): 1,425 s on 16 vCPUs (Intel Xeon).", "rev-vdW-DF2 single point of a molecule in the DFT code, with a search for lower electronic states, 4 runs (10 atoms): 18 to 38 s each on 8 vCPUs (AMD EPYC, Intel Xeon).", "RPBE single point of a molecule in the DFT code, with a search for lower electronic states, 4 runs (10 atoms): 11 to 23 s each on 8 vCPUs (AMD EPYC, Intel Xeon).", "HSE06-D3(BJ) single point of a molecule in the DFT code, with a search for lower electronic states, 4 runs (10 atoms): 29 to 42 s each on 8 vCPUs (AMD EPYC, AMD EPYC 9755).", "ωB97M-V single point of a molecule in the DFT code, with a search for lower electronic states, 2 runs (10 atoms): 50 to 120 s each on 8 vCPUs (AMD EPYC, Intel Xeon).", "rev-vdW-DF2 single point, with a search for lower electronic states, 3 runs (150 atoms): 28 to 60 s each on 16 vCPUs (AMD EPYC).", "RPBE single point, with a search for lower electronic states, 3 runs (150 atoms): 17 to 54 s each on 16 vCPUs (AMD EPYC, Intel Xeon).", "HSE06-D3(BJ) single point, with a search for lower electronic states (150 atoms): 15 s on one H100.", "ωB97M-V single point, with a search for lower electronic states (150 atoms): 19 s on one H100.", "rev-vdW-DF2 single points on 2 structures in the DFT code, with a search for lower electronic states (160 atoms): 150 s on 16 vCPUs (AMD EPYC 9755).", "RPBE single points on 2 structures in the DFT code, with a search for lower electronic states (160 atoms): 79 s on 16 vCPUs (AMD EPYC 9755).", "HSE06-D3(BJ) single points on 2 structures in the DFT code, with a search for lower electronic states (160 atoms): 36 s on one H100.", "ωB97M-V single points on 2 structures in the DFT code, with a search for lower electronic states (160 atoms): 54 s on one H100.", "r²SCAN+rVV10 force constants by finite differences in the DFT code, 3 runs (150 to 160 atoms): 704 to 1,365 s each on 16 vCPUs (AMD EPYC 9755, Intel Xeon 6975P-C).", "r²SCAN+rVV10 force constants by finite differences in the DFT code, 2 runs (10 atoms): 241 to 422 s each on 8 vCPUs (AMD EPYC, AMD EPYC 9755).", "search for bound states with the learned potential PET-MAD and D3(BJ) (160 atoms): 215 s on 16 vCPUs (Intel Xeon).", "HSE06-D3(BJ) single point, with a search for lower electronic states (150 atoms): 21 s on one H200.", "ωB97M-V single point, with a search for lower electronic states (150 atoms): 25 s on one H200.", "search for low forms with the learned potential PET-MAD and D3(BJ) (150 atoms): 1,852 s on 16 vCPUs (AMD EPYC).", "HSE06-D3(BJ) single point, with a search for lower electronic states (150 atoms): 218 s on 16 vCPUs (AMD EPYC).", "ωB97M-V single point, with a search for lower electronic states (150 atoms): 741 s on 16 vCPUs (AMD EPYC).", "r²SCAN+rVV10 relaxation of a molecule in the DFT code, with the learned potential OrbMol-v2 choosing the steps, 2 runs (10 atoms): 19 to 28 s each on 16 vCPUs (AMD EPYC).", "a run of the DFT code that needed more memory, 2 runs (10 atoms): 33 to 49 s each on 8 vCPUs (AMD EPYC).", "ωB97M-V single point of a molecule in the DFT code, with a search for lower electronic states, 2 runs (10 atoms): 17 to 19 s each on one H200."]}